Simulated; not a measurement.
{"formula": "SrRh3Ge2", "space_group": "P6/mmm", "property": "Bader charges", "method": {"name": "r²SCAN, with Bader's analysis of the density", "program": "our DFT code", "known_error": "In our tests on over 100 crystals, our DFT code's and VASP's mean charges of an element differed by 0.01 e in the median, and by about 0.3 e at most, in perchlorates, where our DFT code's match a calculation with all the electrons."}, "notes": ["A Bader charge is not an oxidation state: in a salt it's usually smaller, and in an alloy it also counts how the atoms share the space.", "Our own script averages the atoms' charges, and gives any maximum of the density on a bond between two like atoms of a non-metal or metalloid to those atoms.", "Electrons between the atoms, as in an electride, count as an atom's unless the density has a maximum there."], "values": {"mean_charges_e": {"Sr": 1.41, "Rh": -0.6, "Ge": 0.19}, "mean_basin_volumes_Å3": {"Sr": 17.8, "Rh": 19.5, "Ge": 14.7}}, "structure": {"cell": {"a": 5.737, "c": 3.704}, "sites": [["Sr", "1a", 0, 0, 0], ["Rh", "3g", 0.5, 0, 0.5], ["Ge", "2c", "1/3", "2/3", 0]], "relaxed_in": "r²SCAN", "starting_structure": "a calculated one from the Alexandria database"}, "ground_state": {"method": "r²SCAN", "program": "our DFT code", "energy_above_hull_meV_per_atom": 0, "magnetic_order": "none"}, "run_times": {"this_property": ["Our DFT code, r²SCAN single point with Bader charges (6 atoms, 1,053 k-points): 20 s on 4 vCPUs (AMD EPYC)."]}}